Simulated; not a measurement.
{"formula": "Mg4PdPt", "space_group": "C2/m", "property": "plasma frequency and Fermi velocity", "method": {"name": "r²SCAN", "program": "The DFT code and BoltzTraP2 26.3.1", "known_error": "In our tests on 28 metals, its plasma frequencies missed the measured ones by 13% in the median and were mostly too high, most of all in the magnets Fe and FeSn, at 1.7 and 2.6 times the measured."}, "notes": ["BoltzTraP2 interpolated the bands from 1472 irreducible k-points. The sums over the Fermi surface are at 300 K, without spin–orbit coupling. The plasma frequency is Drude's, unscreened. All electrons are taken to have one mean free path λ, which isn't calculated. Correlations that make electrons heavier are left out."], "values": {"plasma_frequency_eV": 6.62, "rms_fermi_velocity_1e5_m_per_s": 9.52, "resistivity_times_mean_free_path_1e-16_ohm_m2": 11.1, "lowest_plasma_frequency_eV": 6.45, "highest_plasma_frequency_eV": 6.78, "resistivity_times_mean_free_path_along_best_axis_1e-16_ohm_m2": 10.5, "resistivity_times_mean_free_path_along_worst_axis_1e-16_ohm_m2": 12.0}, "structure": {"cell": {"a": 10.492, "b": 3.254, "c": 6.496, "beta": 108.02}, "sites": [["Mg", "4i", 0.3533, 0, 0.1786], ["Mg", "4i", 0.354, 0, 0.6752], ["Pd", "2a", 0, 0, 0], ["Pt", "2c", 0, 0, 0.5]], "relaxed_in": "r²SCAN", "starting_structure": "a calculated one from the Alexandria database"}, "ground_state": {"method": "r²SCAN", "program": "dft", "energy_above_hull_meV_per_atom": 65, "magnetic_order": "none"}, "notes_on_the_results": {"notes": ["The plasma frequency is 6.78 eV at 2° from c, 6.61 along b and 6.45 at 2° from the normal to the bc plane, with a root mean square of 6.62. On their own k-mesh, these sums have 0.32 states per eV and atom at the Fermi level.", "The resistivity times λ is 10.5 × 10⁻¹⁶ Ω m² at 4° from c, 10.9 along b and 12.0 at 4° from the normal to the bc plane, with a harmonic mean of 11.1."]}, "run_times": {"this_property": ["r²SCAN single point with band energies, 5 runs (6 atoms, 480 k-points): from 7 s (bands at 320 k-points) to 11 s (bands at 1,472 k-points) on 16 vCPUs (AMD EPYC), summing to 43 s.", "BoltzTraP2, band interpolation and Boltzmann transport, 3 runs (6 atoms, 4 bands): from 8 s (218 irreducible k-points) to 16 s (1,472 irreducible k-points) on 4 vCPUs (AMD EPYC), summing to 35 s.", "Together these used 14 vCPU-minutes."]}}